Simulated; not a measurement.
{"material": "PtTe on AlGaAs₂(001)", "family": "metallic compounds on III–V and II–VI semiconductors", "design": {"semiconductor": "AlGaAs2", "face": "(001)", "contact": "PtTe"}, "name": "PtTe on AlGaAs₂(001)", "semiconductor": "AlGaAs2", "semiconductor_face": "(001)", "contact": "PtTe", "contact_structure": "relaxed from COD 8104022", "contact_space_group": "R-3m", "spin": "none, so any magnetic order is left out", "terminating_element": null, "segregated_element": null, "method": "Periodic cells of alternating semiconductor and contact, each with two interfaces and its own orientation of the contact, which takes the strain. The learned potential PET-MAD chose each cell's endings and arrangement. Our DFT code then relaxed all but the semiconductor's middle in r²SCAN (with that build's own PAW datasets, at 570 eV). That build's own runs of the bulk crystals set its energies and levels against tables of the crystals' lattices, energies of formation and HSE06 band edges. Those tables and the comparison with measurements were made beforehand, with older builds of our DFT code. A barrier joins r²SCAN's Fermi level to the bulk's HSE06 band edges through the electrostatic potential in that middle, with spin–orbit coupling in the valence edge. It and the interface energy are means of the cell's two interfaces. The interface energy is against the bulk semiconductor and the strained contact, whose strain energy is the learned potential's, at the chemical potentials given, which are in the middle of any range that is left free, and against the pure element for any added atoms. That with no reservoir has each cell at the potentials that favour it least, of those that the two crystals allow with the difference between the two mixed elements held as given. A relaxation has settled once its forces are under 0.12 eV/Å and the next step promises under 0.03 eV, or once they are under 0.35 eV/Å and two steps have gained under 0.03 eV.", "check_against_measurements": {"summary": "This method failed its comparison with measurements on such contacts. Against 47 published barriers of cleanly laid contacts on III–V crystals, nearly all pure metals and two on an antimony-covered face, it was 0.30 eV off (root mean square), and 0.19 eV too low on average. The difference between two contacts on one crystal was 0.22 eV off, which is worse than the 0.17 eV of predicting none, though the difference between two semiconductors under one metal did beat that. These compounds, the ordered alloys and interface energies are unchecked. So these values are this method's, and aren't known to be a real contact's.", "properties": {}}, "notes": ["with one cell, the barrier is that of the arrangement found, and another search could give a different one", "arsenic's chemical potential is against its layers as r²SCAN relaxed them, which lie much further apart than in grey arsenic", "every interface is clean and at 0 K; the search lets the outer 3 to 4 Å of each crystal mix, which for a reactive metal can take up most or all of the contact, as that may be only 11 Å thick", "the search is short and can miss the lowest arrangement, and the barriers have no image lowering or band bending", "the k-mesh is shifted to leave out the zone's centre, so states at a band's very edge aren't sampled; a negative barrier means that the Fermi level lies in the band, and its size is rough", "VASP supplied the band edges' small steps from the k-mesh to the true extrema, and the spin–orbit shift", "the two mixed elements' chemical potentials differ as the energies of formation of AlAs and GaAs do, or as nearly as the contact allows", "AlGaAs₂ is an ordered crystal, which stands for the alloy with equal parts", "a parent compound's calculated gap is 0.2 to 0.4 eV too narrow, so this crystal's is probably narrower than the real alloy's"], "caution": "Some of these results are doubtful; see the notes after them.", "electron_barrier_eV": 1.2, "hole_barrier_eV": 0.54, "hse06_band_gap_eV": 1.74, "interface_energy_J_per_m2": 0.61, "interface_energy_with_no_reservoir_J_per_m2": 0.85, "values_are": "means over the cells", "cells_without_a_result": 0, "barrier_standard_error_eV": 0.14, "barrier_standard_error_is": "from the 0.14 eV by which such a contact's cells usually scatter", "chemical_potentials_against_the_elements_eV": {"Al": -0.79, "Ga": -0.45, "As": -0.45, "Pt": -0.38, "Te": -0.38}, "cells": [{"contact_face": "(10-11)", "contact_strains_percent": [5.0, -3.4], "area_angstrom2": 112.8, "formula": "Al25As49Ga28Pt28Te32", "electron_barrier_eV": 1.2, "hole_barrier_eV": 0.54, "interface_energy_J_per_m2": 0.61, "rough_electron_barriers_at_the_semiconductors_upper_and_lower_faces_from_the_field_in_its_middle_eV": [1.08, 1.31], "k_mesh": [4, 2, 1], "largest_force_eV_per_angstrom": 0.051, "relaxation_settled": true, "thickest_mixed_layer_angstrom": 0.1, "contact_atoms": 60, "contact_atoms_over_3.6_angstrom_from_the_semiconductors": 40, "structure_from_the_learned_potential": {"lattice_angstrom": [[4.015, 8.029, 0.0], [-12.044, 4.015, 0.0], [1.388, -3.249, 34.09]], "species": ["Pt", "Pt", "Pt", "Pt", "Te", "Te", "Te", "Te", "Te", "Te", "Te", "Te", "Pt", "Pt", "Pt", "Al", "Pt", "Al", "Al", "Al", "As", "As", "As", "As", "As", "As", "As", "Ga", "Ga", "Ga", "Ga", "Ga", "Ga", "Ga", "As", "As", "As", "As", "As", "As", "As", "Al", "Al", "Al", "Al", "Al", "Al", "Al", "As", "As", "As", "As", "As", "As", "As", "Ga", "Ga", "Ga", "Ga", "Ga", "Ga", "Ga", "As", "As", "As", "As", "As", "As", "As", "Al", "Al", "Al", "Al", "Al", "Al", "Al", "As", "As", "As", "As", "As", "As", "As", "Ga", "Ga", "Ga", "Ga", "Ga", "Ga", "Ga", "As", "As", "As", "As", "As", "As", "As", "Al", "Al", "Al", "Al", "Al", "Al", "Al", "As", "As", "As", "As", "As", "As", "As", "Ga", "Ga", "Ga", "Ga", "Ga", "Ga", "Ga", "Te", "Te", "Te", "Pt", "Te", "Te", "Te", "Te", "Te", "Pt", "Pt", "Pt", "Pt", "Pt", "Pt", "Pt", "Te", "Te", "Te", "Te", "Te", "Te", "Te", "Te", "Pt", "Pt", "Pt", "Pt", "Pt", "Pt", "Pt", "Pt", "Te", "Te", "Te", "Te", "Te", "Te", "Te", "Te", "Pt", "Pt", "Pt", "Pt"], "cartesian_positions_angstrom": [[-8.668, 5.876, -13.141], [-0.459, 7.763, -13.224], [-0.515, 0.859, -13.141], [-4.622, 6.808, -12.884], [-6.348, 4.926, -12.147], [-2.145, 5.96, -12.229], [-10.266, 4.174, -11.882], [1.892, 6.882, -12.324], [-0.518, 3.187, -11.781], [-4.084, 1.931, -11.655], [-3.911, 9.159, -11.666], [-7.545, 8.397, -11.676], [1.967, 3.879, -11.52], [-6.021, 6.785, -10.158], [-2.073, 2.077, -9.98], [-10.077, 6.087, -9.945], [-1.99, 9.446, -9.898], [1.935, 5.722, -9.89], [-2.063, 6.963, -9.736], [-5.931, 9.141, -9.433], [-4.132, 6.15, -8.63], [-7.925, 6.107, -8.649], [-0.098, 1.992, -8.531], [-4.002, 1.918, -8.486], [-0.065, 6.068, -8.526], [-8.047, 10.045, -8.513], [-3.874, 9.954, -8.381], [-4.046, 4.054, -7.222], [-0.087, 4.006, -7.122], [-7.929, 4.085, -7.157], [-8.102, 8.018, -7.077], [0.032, 0.018, -7.093], [0.084, 7.999, -7.022], [-4.016, 7.952, -6.959], [-9.972, 4.024, -5.716], [1.936, 4.015, -5.673], [-5.983, 4.027, -5.686], [-6.078, 8.028, -5.637], [2.075, 8.022, -5.629], [-2.073, 4.026, -5.7], [-1.961, 8.015, -5.628], [-6.022, 10.037, -4.256], [-10.037, 6.022, -4.256], [-6.022, 2.007, -4.256], [-6.022, 6.022, -4.256], [2.007, 6.022, -4.256], [-2.007, 2.007, -4.256], [-2.007, 6.022, -4.256], [-4.015, 10.037, -2.844], [-8.029, 6.022, -2.844], [-4.015, 2.007, -2.844], [-4.015, 6.022, -2.844], [-8.029, 10.037, -2.844], [0.0, 2.007, -2.844], [0.0, 6.022, -2.844], [-8.029, 4.015, -1.422], [-8.029, 8.029, -1.422], [-4.015, 4.015, -1.422], [-4.015, 8.029, -1.422], [0.0, 0.0, -1.422], [0.0, 4.015, -1.422], [0.0, 8.029, -1.422], [-10.037, 4.015, -0.0], [2.007, 4.015, -0.0], [-6.022, 4.015, -0.0], [-6.022, 8.029, -0.0], [2.007, 8.029, -0.0], [-2.007, 4.015, -0.0], [-2.007, 8.029, -0.0], [-6.022, 10.037, 1.411], [-10.037, 6.022, 1.411], [-6.022, 2.007, 1.411], [-6.022, 6.022, 1.411], [2.007, 6.022, 1.411], [-2.007, 2.007, 1.411], [-2.007, 6.022, 1.411], [-4.015, 10.037, 2.822], [-8.029, 6.022, 2.822], [-4.015, 2.007, 2.822], [-4.015, 6.022, 2.822], [-8.029, 10.037, 2.822], [0.0, 2.007, 2.822], [0.0, 6.022, 2.822], [-8.029, 4.015, 4.245], [-8.029, 8.029, 4.245], [-4.015, 4.015, 4.245], [-4.015, 8.029, 4.245], [0.0, 0.0, 4.245], [0.0, 4.015, 4.245], [0.0, 8.029, 4.245], [-10.018, 4.018, 5.71], [2.017, 4.022, 5.678], [-6.034, 4.037, 5.686], [-6.037, 8.016, 5.678], [2.012, 8.036, 5.648], [-2.005, 3.95, 5.656], [-2.012, 8.034, 5.663], [-2.037, 5.974, 6.993], [1.965, 6.058, 7.048], [-6.03, 2.024, 7.082], [-5.989, 10.003, 7.102], [-1.981, 1.957, 7.112], [-6.083, 6.037, 7.134], [-9.97, 6.051, 7.116], [-4.018, 6.01, 8.434], [-8.077, 10.107, 8.448], [-0.063, 6.055, 8.427], [-4.005, 1.914, 8.498], [-3.992, 9.932, 8.544], [0.066, 2.038, 8.524], [-8.036, 6.009, 8.686], [-3.995, 3.996, 9.766], [-3.248, 7.874, 9.836], [-0.74, 7.967, 9.821], [-0.044, 4.114, 9.861], [-11.66, 4.024, 9.875], [-8.143, 8.167, 9.93], [-8.218, 3.855, 10.043], [-5.947, 3.518, 11.441], [-2.066, 3.981, 11.568], [1.858, 4.419, 11.65], [-10.011, 3.594, 11.698], [-6.364, 9.024, 11.738], [-0.343, 0.695, 12.325], [-0.069, 7.939, 12.38], [-3.986, 7.288, 12.434], [-8.652, 5.21, 13.207], [-5.639, 5.342, 13.312], [-1.69, 6.04, 13.257], [2.188, 6.757, 13.168], [-7.27, 10.146, 13.985], [-7.156, 3.344, 14.257], [-3.325, 4.179, 14.268], [0.682, 4.884, 14.297], [-4.911, 9.606, 15.107], [-4.933, 2.334, 15.178], [-8.892, 8.434, 15.116], [-1.092, 3.248, 15.199], [-9.986, 5.277, 15.822], [-5.892, 6.276, 15.728], [2.054, 7.936, 15.513], [-1.889, 7.073, 15.637], [0.394, 6.209, 16.586], [-7.603, 11.356, 16.43], [-3.602, 5.347, 16.634], [-7.597, 4.443, 16.647], [-5.251, 3.364, 17.58], [-1.271, 4.258, 17.596], [-5.224, 10.457, 17.556], [-9.187, 9.345, 17.505], [-6.855, 8.644, 18.526], [-2.937, 9.672, 18.568], [1.131, 3.545, 18.424], [-2.994, 2.621, 18.714], [-11.981, 4.282, 18.852], [-7.893, 5.342, 19.042], [0.103, 7.221, 18.981], [-3.867, 6.307, 19.026], [-1.544, 5.485, 19.988], [2.466, 6.519, 19.877], [-5.56, 4.536, 19.978], [-9.648, 3.646, 19.957]]}, "structure_relaxed_in_r2scan": {"lattice_angstrom": [[4.015, 8.029, 0.0], [-12.044, 4.015, 0.0], [1.258, -3.229, 34.091]], "species": ["Pt", "Pt", "Pt", "Pt", "Te", "Te", "Te", "Te", "Te", "Te", "Te", "Te", "Pt", "Pt", "Pt", "Al", "Pt", "Al", "Al", "Al", "As", "As", "As", "As", "As", "As", "As", "Ga", "Ga", "Ga", "Ga", "Ga", "Ga", "Ga", "As", "As", "As", "As", "As", "As", "As", "Al", "Al", "Al", "Al", "Al", "Al", "Al", "As", "As", "As", "As", "As", "As", "As", "Ga", "Ga", "Ga", "Ga", "Ga", "Ga", "Ga", "As", "As", "As", "As", "As", "As", "As", "Al", "Al", "Al", "Al", "Al", "Al", "Al", "As", "As", "As", "As", "As", "As", "As", "Ga", "Ga", "Ga", "Ga", "Ga", "Ga", "Ga", "As", "As", "As", "As", "As", "As", "As", "Al", "Al", "Al", "Al", "Al", "Al", "Al", "As", "As", "As", "As", "As", "As", "As", "Ga", "Ga", "Ga", "Ga", "Ga", "Ga", "Ga", "Te", "Te", "Te", "Pt", "Te", "Te", "Te", "Te", "Te", "Pt", "Pt", "Pt", "Pt", "Pt", "Pt", "Pt", "Te", "Te", "Te", "Te", "Te", "Te", "Te", "Te", "Pt", "Pt", "Pt", "Pt", "Pt", "Pt", "Pt", "Pt", "Te", "Te", "Te", "Te", "Te", "Te", "Te", "Te", "Pt", "Pt", "Pt", "Pt"], "cartesian_positions_angstrom": [[-8.525, 5.888, -13.174], [-0.334, 7.805, -13.294], [-0.4, 0.871, -13.256], [-4.569, 6.825, -12.901], [-6.215, 4.882, -12.177], [-2.07, 6.053, -12.271], [-10.2, 4.232, -11.937], [1.985, 6.901, -12.398], [-0.601, 3.114, -11.777], [-4.136, 1.825, -11.581], [-3.934, 9.162, -11.646], [-7.62, 8.201, -11.712], [1.871, 3.882, -11.522], [-6.042, 6.727, -10.136], [-2.098, 2.051, -9.92], [-10.117, 6.085, -9.934], [-2.029, 9.46, -9.827], [1.931, 5.748, -9.932], [-2.07, 6.977, -9.748], [-5.912, 9.116, -9.501], [-4.132, 6.155, -8.615], [-7.952, 6.084, -8.641], [-0.097, 1.985, -8.496], [-4.034, 1.932, -8.435], [-0.066, 6.083, -8.538], [-8.039, 10.038, -8.562], [-3.925, 9.949, -8.322], [-4.04, 4.081, -7.21], [-0.082, 4.016, -7.125], [-7.949, 4.079, -7.137], [-8.107, 8.021, -7.106], [0.024, -0.005, -7.098], [0.066, 7.989, -7.007], [-4.034, 7.944, -6.935], [-9.99, 4.025, -5.708], [1.941, 4.02, -5.682], [-5.988, 4.03, -5.684], [-6.102, 8.025, -5.636], [2.067, 8.019, -5.632], [-2.066, 4.029, -5.699], [-1.974, 8.012, -5.619], [-6.022, 10.037, -4.256], [-10.037, 6.022, -4.256], [-6.022, 2.007, -4.256], [-6.022, 6.022, -4.256], [2.007, 6.022, -4.256], [-2.007, 2.007, -4.256], [-2.007, 6.022, -4.256], [-4.015, 10.037, -2.844], [-8.029, 6.022, -2.844], [-4.015, 2.007, -2.844], [-4.015, 6.022, -2.844], [-8.029, 10.037, -2.844], [0.0, 2.007, -2.844], [0.0, 6.022, -2.844], [-8.029, 4.015, -1.422], [-8.029, 8.029, -1.422], [-4.015, 4.015, -1.422], [-4.015, 8.029, -1.422], [0.0, 0.0, -1.422], [0.0, 4.015, -1.422], [0.0, 8.029, -1.422], [-10.037, 4.015, 0.0], [2.007, 4.015, 0.0], [-6.022, 4.015, 0.0], [-6.022, 8.029, 0.0], [2.007, 8.029, 0.0], [-2.007, 4.015, 0.0], [-2.007, 8.029, 0.0], [-6.022, 10.037, 1.411], [-10.037, 6.022, 1.411], [-6.022, 2.007, 1.411], [-6.022, 6.022, 1.411], [2.007, 6.022, 1.411], [-2.007, 2.007, 1.411], [-2.007, 6.022, 1.411], [-4.015, 10.037, 2.822], [-8.029, 6.022, 2.822], [-4.015, 2.007, 2.822], [-4.015, 6.022, 2.822], [-8.029, 10.037, 2.822], [0.0, 2.007, 2.822], [0.0, 6.022, 2.822], [-8.029, 4.015, 4.245], [-8.029, 8.029, 4.245], [-4.015, 4.015, 4.245], [-4.015, 8.029, 4.245], [0.0, 0.0, 4.245], [0.0, 4.015, 4.245], [0.0, 8.029, 4.245], [-10.022, 4.022, 5.7], [2.017, 4.022, 5.682], [-6.032, 4.034, 5.68], [-6.034, 8.023, 5.67], [2.016, 8.038, 5.644], [-2.0, 3.941, 5.657], [-2.006, 8.03, 5.655], [-2.031, 5.968, 6.992], [1.983, 6.062, 7.052], [-6.004, 2.018, 7.079], [-5.983, 10.012, 7.097], [-1.959, 1.95, 7.124], [-6.063, 6.04, 7.117], [-9.978, 6.046, 7.121], [-4.011, 6.008, 8.433], [-8.053, 10.123, 8.464], [-0.048, 6.056, 8.418], [-3.978, 1.913, 8.501], [-3.979, 9.926, 8.521], [0.078, 2.011, 8.57], [-8.02, 6.008, 8.653], [-3.95, 3.996, 9.77], [-3.238, 7.883, 9.837], [-0.735, 7.964, 9.823], [-0.024, 4.116, 9.857], [-11.622, 4.004, 9.958], [-8.141, 8.152, 9.9], [-8.139, 3.862, 9.997], [-5.913, 3.506, 11.425], [-2.021, 3.95, 11.564], [1.879, 4.407, 11.641], [-9.865, 3.52, 11.691], [-6.353, 8.998, 11.696], [-0.198, 0.519, 12.503], [-0.119, 7.912, 12.387], [-4.0, 7.232, 12.435], [-8.607, 5.273, 13.149], [-5.694, 5.328, 13.312], [-1.739, 6.001, 13.305], [2.091, 6.71, 13.185], [-7.307, 10.195, 13.925], [-7.219, 3.322, 14.189], [-3.395, 4.162, 14.28], [0.588, 4.868, 14.312], [-4.965, 9.599, 15.042], [-5.024, 2.328, 15.181], [-8.944, 8.482, 15.076], [-1.184, 3.231, 15.233], [-10.009, 5.323, 15.772], [-5.913, 6.3, 15.721], [1.968, 7.952, 15.528], [-1.938, 7.096, 15.662], [0.342, 6.2, 16.621], [-7.624, 11.407, 16.363], [-3.658, 5.358, 16.649], [-7.636, 4.468, 16.592], [-5.302, 3.374, 17.568], [-1.346, 4.26, 17.616], [-5.255, 10.488, 17.467], [-9.193, 9.391, 17.457], [-6.854, 8.641, 18.443], [-2.977, 9.668, 18.533], [1.108, 3.602, 18.361], [-3.05, 2.636, 18.716], [-11.956, 4.309, 18.805], [-7.921, 5.385, 18.982], [0.077, 7.227, 19.011], [-3.912, 6.351, 19.004], [-1.606, 5.499, 19.991], [2.483, 6.56, 19.813], [-5.598, 4.572, 19.934], [-9.633, 3.642, 19.885]]}}], "notes_on_the_results": {"notes": ["the search could add or remove atoms at the chemical potentials given, as if from a reservoir, and the interface energy includes what that gained; had the two crystals been their only source, with pure elements left over or the alloy's proportions shifted, the same cells would give 0.85 J/m², or less if those elements reacted in turn", "along (001) this ordered alloy is a stack of pure planes, and the search tried only three of each face's four endings, so which parent compound's layer meets the contact, and a surplus of up to a plane, may come from that limit or from only a slight preference"]}, "run_times": ["structure search with the learned potential PET-MAD (162 atoms): 911 s on 16 vCPUs (AMD EPYC).", "r²SCAN relaxation of a contact's cell in our DFT code (162 atoms): 271 s on 32 vCPUs (AMD EPYC).", "r²SCAN single point of a contact's cell in our DFT code (162 atoms): 114 s on 32 vCPUs (AMD EPYC).", "r²SCAN single point of the bulk semiconductor in our DFT code (4 atoms): 11 s on 16 vCPUs (Intel Xeon).", "r²SCAN single points of the bulk references in our DFT code, 4 runs (1 to 4 atoms): 5 to 17 s each on 8 vCPUs (AMD EPYC, Intel Xeon).", "r²SCAN single points of the bulk references in our DFT code, 3 runs (1 to 4 atoms): 4 to 7 s each on 16 vCPUs (AMD EPYC)."]}